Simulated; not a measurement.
{"material": "amorphous Si₆₅La₃₅ oxide", "nominal_atomic_percent": {"La": 12.39, "O": 64.6, "Si": 23.01}, "how_its_cells_were_made": "The learned potential PET-MAD-S 1.6 cooled 6 melts of about 98 atoms (starting temperature 3600 to 4200 K) at 80 to 92 K/ps, with its pressure corrected to DFT's, to 45% of their starting temperature, and then to 300 K in a few ps. VASP, in r²SCAN+rVV10 without spin, then relaxed each glass's atoms and volume at 0 K. Springs kept the hot anions from pairing. So fast a quench leaves more disorder than a real glass has, and the composition may really crystallise or unmix.", "cell": "Number 3 of 6. One cell's values scatter about the glass's.", "atoms_in_the_cell": {"La": 12, "O": 62, "Si": 22}, "structure": {"method": "A learned potential's quench, last relaxed in r²SCAN+rVV10 by our DFT code.", "cubic_cell_side_angstrom": 10.903, "positions_angstrom": {"La": [[1.03, 0.64, 6.37], [9.31, 5.75, 3.67], [3.36, 3.9, 5.68], [10.29, 3.65, 7.0], [6.02, 4.62, 0.67], [4.69, 1.09, 2.22], [7.76, 10.05, 4.78], [6.52, 6.44, 6.6], [6.51, 1.85, 8.99], [1.99, 10.2, 10.48], [3.7, 8.64, 4.44], [8.56, 10.4, 1.02]], "O": [[5.19, 6.96, 4.17], [1.75, 2.39, 10.37], [7.55, 0.77, 2.68], [8.56, 5.56, 0.25], [7.24, 2.18, 4.74], [7.75, 7.37, 4.5], [1.9, 3.96, 1.48], [1.95, 7.14, 8.76], [9.86, 10.18, 5.99], [2.73, 5.18, 3.74], [2.41, 0.48, 1.53], [8.43, 4.5, 5.54], [10.23, 1.98, 5.02], [3.85, 5.6, 10.02], [10.66, 10.83, 10.61], [9.41, 4.37, 8.95], [3.73, 8.92, 8.4], [10.37, 7.79, 7.02], [10.38, 3.58, 0.38], [5.91, 4.29, 5.79], [1.5, 2.87, 6.56], [6.03, 10.42, 0.81], [0.29, 3.99, 3.54], [2.7, 1.75, 3.74], [4.05, 9.24, 2.11], [5.87, 4.16, 9.17], [0.24, 8.04, 4.4], [6.57, 8.58, 2.56], [2.0, 7.85, 6.3], [10.6, 7.28, 10.85], [0.64, 6.1, 2.26], [5.53, 7.84, 0.25], [8.05, 8.16, 10.62], [6.98, 5.84, 2.51], [8.36, 0.72, 9.85], [0.21, 1.57, 2.53], [6.2, 2.99, 2.43], [9.2, 7.48, 1.99], [7.89, 8.73, 6.76], [3.57, 0.72, 9.56], [10.5, 1.33, 8.22], [3.55, 3.28, 8.7], [5.22, 8.41, 6.43], [2.2, 7.2, 0.43], [4.19, 5.5, 7.38], [9.59, 9.91, 3.17], [0.79, 8.76, 1.94], [6.2, 9.28, 9.01], [7.64, 2.63, 7.22], [9.52, 9.73, 8.61], [1.35, 9.72, 8.16], [5.28, 10.71, 4.49], [8.91, 3.09, 2.93], [6.58, 6.68, 8.95], [0.22, 5.75, 5.62], [1.31, 5.0, 10.06], [4.52, 1.98, 5.97], [1.26, 10.42, 3.8], [3.2, 10.46, 5.96], [7.74, 3.21, 10.81], [5.47, 10.87, 7.21], [4.43, 2.62, 0.23]], "Si": [[9.4, 9.12, 7.14], [5.17, 9.35, 7.74], [1.53, 4.79, 2.82], [0.47, 7.29, 5.87], [7.23, 3.39, 5.85], [3.35, 2.25, 9.97], [2.35, 6.23, 10.01], [5.47, 9.02, 1.39], [2.26, 8.45, 7.84], [0.75, 7.32, 1.19], [4.43, 4.69, 8.73], [1.66, 0.9, 2.88], [9.04, 4.1, 10.45], [1.06, 3.7, 0.11], [7.47, 2.31, 3.14], [6.58, 7.12, 3.39], [9.82, 0.3, 9.24], [9.05, 7.08, 0.46], [4.57, 0.43, 5.85], [6.57, 7.95, 9.86], [0.13, 9.3, 3.37], [10.36, 2.57, 3.56]]}}, "density": {"method": "The volume that VASP's r²SCAN+rVV10 gave after the learned potential's quench.", "known_error": "It was 4% from the measured density (root mean square) in 45 oxide glasses and dense films.", "g_per_cm3": 4.2}, "thermal_conductivity": {"method": "Calculated by the harmonic theory of Allen and Feldman, in r²SCAN+rVV10 without spin, by our plane-wave PAW DFT code. That relaxed the cell's atoms again at its volume, to 0.003 eV/Å, and found its force constants by perturbation theory, at 500 eV and Γ. They were interpolated to 4×4×4 wavevectors, with the long-ranged forces of the Born charges. A mode's diffusivity sums its couplings to the others by the heat flux, and we gave that sum's delta function a Gaussian's standard deviation of 1.3 meV, which is four spacings of the lower half of the modes. The modes have Bose–Einstein statistics, and the structure is frozen at every temperature. Anharmonicity, the long free paths of sound waves, any electrons' heat and a film's interfaces are left out.", "known_error": "It usually reads low, and it failed its check on films. For about 55 bulk oxide glasses at room temperature, it gave a median 0.8 of the measured value, and 0.65 to 1.1 for eight in ten. About a quarter of those were measured as diffusivities, which we multiplied by our own heat capacities. For 19 oxide and nitride films the median was 0.8 too, but that range was 0.5 to 1.6, and it predicted the changes between one laboratory's films no better than assuming none. In–Zn and In–Ga–Zn oxides read 0.45 to 0.75, and no oxide of Hf or Zr could be checked. Other temperatures are nearly unchecked, and the cold values can be much lower still, as Si₃N₄'s was at 100 K.", "at_300_k_w_per_m_k": 0.637, "along_x_y_and_z_at_300_k_w_per_m_k": [0.631, 0.605, 0.675], "by_temperature_w_per_m_k": {"100 K": 0.341, "150 K": 0.456, "200 K": 0.536, "250 K": 0.593, "300 K": 0.637, "400 K": 0.697, "500 K": 0.734, "600 K": 0.759}}, "dielectric_response": {"method": "Perturbation theory in r²SCAN+rVV10 by our DFT code, on a shifted 2×2×2 mesh, with the ions' part from the harmonic modes at Γ. One soft mode can dominate that part in a cell.", "known_error": "These weren't themselves checked against measurements. In 356 oxide cells both constants were a median 2% above those of a method in VASP, whose static constant erred by about 25% against measured oxides. That one was 1.6 to 1.8 times too high for five of nine films with much La or Zr, and only 0.4 to 0.6 of the four highest measured constants, those of Nb₂O₅, SrTa₂O₆, LaLuO₃ and a bismuth borate.", "electronic_dielectric_constant": 3.07, "static_dielectric_constant": 11.6, "mean_born_charges_e": {"La": 4.04, "O": -1.93, "Si": 3.23}}, "run_times": ["r²SCAN+rVV10 relaxation, perturbation theory with a field and Allen–Feldman sums in our DFT code (96 atoms): 541 s on 16 vCPUs (AMD EPYC)."]}